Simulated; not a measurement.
{"formula": "CaPt3O6", "space_group": "Cmmm", "property": "point defect", "of": {"defect": "Cl on O's site", "site": ["O", "8p", 0.2059, 0.3699, 0]}, "method": {"name": "DD-RSH-CAM supercell at one k-point, with the atoms held where r²SCAN left them after a search in PBEsol, and corrected for its size", "program": "VASP 6.6.1, with our DFT code for the band gap and the permittivities, and pydefect 0.10.1 for the correction", "known_error": "Seventeen donors' levels were 0.19 eV from measured ones on average, but the six deeper than 0.1 eV were 0.4 off and the worst 1.7."}, "notes": ["Only the nearest neighbours are listed, so longer bonds may be left out."], "caution": "Some of these results are doubtful; see the notes after them.", "structure": {"cell": {"a": 7.228, "b": 10.181, "c": 3.228}, "sites": [["Ca", "2a", 0, 0, 0], ["Pt", "2b", 0.5, 0, 0], ["Pt", "4f", 0.25, 0.25, 0.5], ["O", "4j", 0, 0.1625, 0.5], ["O", "8p", 0.2059, 0.3699, 0]], "relaxed_in": "r²SCAN", "starting_structure": "a calculated one, made by putting other elements into a structure from the Materials Project or the Crystallography Open Database and relaxing it with the learned potential PET-OMat"}, "values": {"host_band_gap_eV": 1.23, "stable_charges": [1, 0], "transition_levels": [{"charges": "+1/0", "above_valence_band_eV": 0.63, "below_conduction_band_eV": 0.6}]}, "ground_state": {"method": "r²SCAN", "program": "our DFT code", "energy_above_hull_meV_per_atom": 0, "magnetic_order": "none"}, "notes_on_the_results": {"notes": ["Those differ slightly, which adds to the error of any difference between the runs, and can by itself fail a check.", "Charges from +1 to −1 were calculated, in a supercell of 80 atoms whose images lie 9.7 Å apart. There, at one mean-value k-point, away from Γ, VASP relaxed twelve defect structures with PBEsol, and then, with r²SCAN, the best at each charge that the defect held. A relaxation stops, often at its first step in the second functional, once it is predicted to gain under 4 meV more in the first or 8 meV in the second, and that gain is counted. One that runs out of steps may have up to 50 meV left. The size correction (after Kumagai and Oba) uses a static permittivity of 11.8 to 18.0 by axis, from our DFT code's perturbation theory with r²SCAN. That functional gives this crystal a direct gap of only 0.31 eV, so the permittivity is a rough one, from a coarse k-mesh that avoids the points of high symmetry. Of two sites it is on the one that is lowest at a charge of +1, by 0.12 eV in PBEsol. Its other charges were started only there, and on another site its levels may differ.", "VASP then ran DD-RSH-CAM on three of the defect's structures and on the perfect cell, with the atoms held. Those are the states that were stable in r²SCAN or might become so, and the hybrid hasn't tested any other charge. The valence-band top is the perfect cell's highest level, moved by r²SCAN's step from its k-point to the true top, and the gap of 1.2 eV is DD-RSH-CAM's by our DFT code. These values leave out spin–orbit coupling, which narrows the ground state's gap by 0.04 eV. DD-RSH-CAM's share of exact exchange falls from 100% at short range to 9% at long range, which is the inverse of the crystal's electronic permittivity, and is half way between at 0.3 Å. Where a band edge is made of d levels whose shell isn't full, DD-RSH-CAM's gap can be far too wide: by 1 to 3 eV in the monoxides from MnO to NiO (Liu et al., 2020, J. Phys.: Condens. Matter 32, 015502). In our tests it is 0.7 eV too wide in TiO₂, whose shell is empty, and in LiCoO₂, whose cobalt has no moment, it is 6.5 eV where HSE06 gives 4.2.", "As the Fermi level rises through the gap, the defect's charge goes from +1 to 0. (+1/0) lies 0.63 eV above the valence-band top and 0.60 eV below the conduction-band bottom. No negative state was found to be stable in the gap (though the crossing (0/−1) lies only 0.19 eV inside the conduction band).", "Counting from the valence-band top, the study from r²SCAN's energies, in HSE06's gap of 1.1 eV, has (+1/0) at 1.00 eV. That puts (+1/0) 0.11 eV below HSE06's conduction-band bottom. Not all of that study's levels are settled.", "At a charge of +1, it has 3 Pt at 2.14 to 2.23 Å, where O had 3 Pt at 1.99 to 2.05 Å. At a charge of 0, with one unpaired electron and 64% of the atoms' spin on two Pt, it has 3 Pt at 2.14 to 2.25 Å, where O had 3 Pt at 1.99 to 2.05 Å.", "This method has missed carriers that trap themselves on low-spin Co in its oxides, so it may miss one on Pt here, and a level near a band edge may in truth be deeper. At a charge of −1 the extra electrons spread widely from each of the search's usual starting structures that settled in PBEsol, whose conduction band lies too low. So four distorted starting structures were relaxed again at a k-point where that band lies 0.20 eV higher. None gave a settled structure with those electrons localised in the gap. A DX centre isn't ruled out.", "The remaining notes are on the crystal's structure and ground state.", "In r²SCAN, a gap as narrow as this crystal's is often half the real one, or less."]}, "run_times": {"this_property": ["Our DFT code, r²SCAN DFPT permittivity and Born charges with their ground state (10 atoms, 300 k-points, 684-point k-mesh for the density and further k-points of its own for the field's response): 53 s on 16 vCPUs (AMD EPYC).", "Our DFT code, RPA@r²SCAN dielectric matrix at one q-point with its ground state (10 atoms, 9 k-points, 1,066 empty bands, 150 eV screening cutoff): 7 s on 16 vCPUs (AMD EPYC).", "Our DFT code, DD-RSH-CAM single point (10 atoms, 150 k-points): 51 s on 16 vCPUs (AMD EPYC).", "Our DFT code, DD-RSH-CAM's screened stand-in single point with band energies (10 atoms, 150 k-points, bands at 4 k-points): 72 s on 16 vCPUs (AMD EPYC).", "Our DFT code, r²SCAN single point (10 atoms, 105 k-points): 3 s on 4 vCPUs (Intel Xeon 6975P-C).", "Our DFT code, HSE06 single point with band energies (10 atoms, 150 k-points, bands at 4 k-points): 66 s on 16 vCPUs (AMD EPYC).", "Our DFT code, r²SCAN single point with band energies (10 atoms, 150 k-points, bands at 4 k-points): 8 s on 4 vCPUs (AMD EPYC).", "Our DFT code, r²SCAN DFPT permittivity and Born charges with their ground state (10 atoms, 105 k-points): 1.8 min on 16 vCPUs (AMD EPYC).", "Our DFT code, r²SCAN DFPT Γ-point phonons with their ground state (10 atoms, 105 k-points): 8.4 min on 16 vCPUs (AMD EPYC).", "pydefect, finite-size charge corrections, 14 runs: 2 to 3 s each on 4 vCPUs (AMD EPYC), summing to 31 s.", "Its runs, timed or not, include those on the perfect crystal, and the semilocal search for the defect's structures."]}}